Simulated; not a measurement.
{"formula": "Rb2Pu3TiO12", "space_group": "R-3", "property": "magnetic ground state among collinear orders", "method": {"name": "r²SCAN+U (U = 1 eV on Pu and 1.4 eV on Ti)", "program": "dft", "known_error": "Our tests don't give its error for the magnetic order of a compound of Np or Pu, and it can choose the wrong order, or give one to a crystal that really has none."}, "notes": ["The moments are spins alone, and a site's is that within a sphere whose radius is about 0.4 of its atom's shortest bond.", "A label such as O2 counts that element's sites, in the structure's order.", "The values with spin–orbit coupling rest on a further run, with no atom moved and the spins started along c. All the others leave it out. A small change in an actinide's spin doesn't show that the coupling matters little.", "The moments on plutonium are the spins alone, without the orbital moment, which opposes the spin and is usually as large or larger. The real moments on plutonium, and their order, may be quite different, or they may vanish."], "caution": "Some of these results are doubtful; see the notes after them.", "values": {"magnetic_order": "ferromagnetic", "kind_of_order_is_decided_in_this_method": true, "net_moment_μB_per_formula_unit": 6.0, "magnetisation_T": 0.23, "site_moments_μB": {"Pu": 1.93, "O2": -0.09, "O1": -0.11}, "with_spin_orbit": {"sizes_of_spin_moments_μB": {"Pu": 1.81}, "net_spin_moment_μB_per_formula_unit": 5.74}, "without_it_on_the_same_k_points": {"sizes_of_spin_moments_μB": {"Pu": 1.93}, "net_spin_moment_μB_per_formula_unit": 6.0}, "list_of_orders": [{"order": "parallel spins", "energy_meV_per_magnetic_atom": 0}, {"order": "spins opposed in none of the Pu–Pu pairs at 3.88 Å, half at 6.33 Å and none at 6.71 Å", "energy_meV_per_magnetic_atom": 1.0}, {"order": "spins opposed in none of the Pu–Pu pairs at 3.88 Å, all at 6.33 Å and none at 6.71 Å", "energy_meV_per_magnetic_atom": 2.0}, {"order": "spins opposed in 1/3 of the Pu–Pu pairs at 3.88 Å, 1/3 at 6.33 Å and 2/3 at 6.71 Å", "energy_meV_per_magnetic_atom": 5.0}]}, "structure": {"cell": {"a": 7.752, "c": 17.776}, "sites": [["Rb", "6c", 0, 0, 0.3602], ["Pu", "9d", 0.5, 0, 0.5], ["Ti", "3a", 0, 0, 0], ["O", "18f", 0.0759, 0.5091, 0.868], ["O", "18f", 0.0938, 0.5723, 0.6055]], "relaxed_in": "r²SCAN+U (U = 1 eV on Pu and 1.4 eV on Ti)", "starting_structure": "a calculated one from the Alexandria database"}, "ground_state": {"method": "r²SCAN+U", "program": "dft", "energy_above_hull_meV_per_atom": 114}, "notes_on_the_results": {"notes": ["By their coarse meshes of k-points, the list's energies can be several meV off.", "The crystal's relaxation began in space group R-3m with 18 atoms in the primitive cell, and didn't keep that symmetry.", "This is the lowest state found from eight collinear starts. The list's distances and energies, per Pu, are from rougher runs with fewer k-points, on the structure relaxed from parallel spins. With the full k-points, and relaxed only where that promised a gain, the best other state of short period (spins opposed in none of the pairs at 3.88 Å, all at 6.33 Å and none at 6.71 Å) lies 2.0 meV per Pu higher. An order that turns over less often, as with two layers up and two down, or unevenly, as with one spin in four, lies closer to parallel spins, at +1.0 meV per Pu with the full k-points, but isn't counted as the best other state. The list leaves out further states, from +7.4 up.", "The electrons with a U may settle in several states, and this is the lowest that a search found in this cell. The orbitals with a U have less symmetry than the starting structure, and the atoms were free to follow. An order of f orbitals can distort a crystal far more here than it really does."]}}